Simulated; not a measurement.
{"formula": "BaGeSe3", "space_group": "Cmce", "property": "effective masses", "method": {"name": "r²SCAN+rVV10 without spin–orbit coupling or phonons, as the bare bands' conductivity masses, averaged over each edge's carriers at 300 K", "program": "The DFT code and BoltzTraP2 26.3.1", "known_error": "In our tests against HSE06 with spin–orbit coupling, r²SCAN's mean masses were 8% off for the electrons of 12 semiconductors and 13% off for the holes of nine, which were mostly too light."}, "notes": ["A carrier's mass is the harmonic mean over directions.", "The distance to the next band is the least at one k-point, among the states within 0.1 eV of the edge.", "Coordinates of k are in the reciprocal axes of the conventional cell.", "The remaining notes are on the crystal's structure and ground state.", "The gap in r²SCAN+rVV10 is typically 20 to 30% too narrow, by our tests."], "values": {"electron_mass_mₑ": 0.17, "electron_masses_by_direction_mₑ": {"along a": 0.067, "along c": 0.69, "along b": 1.0}, "electron_density_of_states_mass_mₑ": 0.34, "effective_density_of_conduction_states_at_300_K_per_cm3": 5e+18, "conduction_bottom_at": "Γ", "distance_to_the_next_conduction_band_eV": 0.36, "hole_mass_mₑ": 0.61, "hole_masses_by_direction_mₑ": {"along a": 0.25, "along b": 1.6, "along c": 5.1}, "hole_density_of_states_mass_mₑ": 1.6, "effective_density_of_valence_states_at_300_K_per_cm3": 4.9e+19, "valence_top_at": "near k = (0, 0.86, 0)", "distance_to_the_next_valence_band_eV": 0.02}, "structure": {"cell": {"a": 14.535, "b": 12.533, "c": 6.343}, "sites": [["Ba", "8e", 0.25, 0.118, 0.25], ["Ge", "8f", 0, 0.0879, 0.6705], ["Se", "8f", 0, 0.1037, 0.2918], ["Se", "16g", 0.1475, 0.1366, 0.7753]], "relaxed_in": "r²SCAN+rVV10", "starting_structure": "a calculated one from the Alexandria database"}, "ground_state": {"method": "r²SCAN+rVV10", "program": "dft", "energy_above_hull_meV_per_atom": 45, "magnetic_order": "none"}, "notes_on_the_results": {"notes": ["The remaining notes are on the crystal's structure and ground state.", "The crystal lies 45 meV per atom above another structure of this formula, one built by analogy with a form of BaGeS₃, in space group P2_1/c."]}, "run_times": {"this_property": ["r²SCAN+rVV10 single point with band energies, 6 runs (20 atoms, 16 k-points): from 14 s (bands at 27 k-points) to 68 s (bands at 320 k-points) on 16 vCPUs, summing to 4.8 min.", "r²SCAN+rVV10 single point with band energies (20 atoms, 16 k-points, bands at 1 k-point): 16 s on 4 vCPUs (Intel Xeon).", "BoltzTraP2, band interpolation and Boltzmann transport (20 atoms, 6 bands, 667 irreducible k-points): 11 s on 4 vCPUs (AMD EPYC).", "Together these used 78 vCPU-minutes."]}}